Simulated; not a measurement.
{"formula": "Y3SiS2", "space_group": "Immm", "property": "relaxed structure and formation energy", "method": {"name": "r²SCAN", "program": "dft", "known_error": "On compounds other than oxides and halides in our tests, it missed measured formation enthalpies by 0.06 eV per atom and volumes by 1.6% on average. Its competing phases and elements may have used one too. Put on one zero, their energies agreed within 0.13 meV per atom in nine of ten, but about one magnetic run in fifty ended in another state."}, "notes": ["A learned potential took the relaxation's first steps, and DFT finished it. No distortion of lower symmetry was looked for, except any that an order of spins or orbitals brings, so the crystal may be unstable against one.", "The hull is built from a list of measured and predicted phases of these elements, in the same method. Most of those were relaxed by a learned potential and then loosely by DFT, which in a few left the potential's cell as it was.", "In our tests the cohesive energies of 22 transition metals missed by 0.4 eV per atom on average, and a compound carries its elements' errors in proportion.", "The states at the Fermi level are averaged over about 0.1 eV.", "A label such as Y1 counts that element's sites, in the structure's order.", "The formation energy is relative to hcp Y (ferromagnetic in r²SCAN, unlike the real metal; the moments lower that metal by about 40 meV per Y atom), diamond Si and orthorhombic S₈.", "The relaxed crystal is itself among the listed phases, one from the Materials Project."], "values": {"formation_energy_eV_per_atom": -1.88, "energy_above_hull_meV_per_atom": 0, "cohesive_energy_eV_per_atom": 5.7, "band_gap_eV": 0.0, "states_at_fermi_level_per_eV_per_atom": 0.26, "unenhanced_sommerfeld_coefficient_mJ_per_K2_per_mol_of_atoms": 0.62, "density_g_per_cm3": 4.39, "volume_Å3_per_atom": 22.62, "magnetic_order": "none", "dimensions_of_bonding": 3, "is_polar": false, "nearest_neighbours_Å": {"Y–Si": 2.81, "Y–S": 2.82}, "neighbours": {"Y1": "2 Si at 2.82 Å and 4 S at 2.84 Å", "Y2": "2 Si at 2.81 Å and 4 S (2 at 2.82 and 2 at 2.85 Å)", "Si": "6 Y (4 at 2.81 and 2 at 2.82 Å) [octahedron]", "S": "6 Y (2 at 2.82, 2 at 2.84 and 2 at 2.85 Å) [SY₆ octahedron]"}, "shortest_distances_of_other_pairs_Å": {"Y–Y": 3.94}, "lowest_mixture_of_other_formulas": [{"formula": "Y4SiS3", "space_group": "I4/mmm", "share_of_atoms": 0.889, "formation_energy_eV_per_atom": -1.995, "structure_is_from": "the Materials Project"}, {"formula": "YSi", "space_group": "Cmcm", "share_of_atoms": 0.111, "formation_energy_eV_per_atom": -0.9, "structure_is_from": "the Materials Project"}], "energy_above_that_mixture_meV_per_atom": -7}, "structure": {"cell": {"a": 4.006, "b": 5.639, "c": 12.016}, "sites": [["Y", "2a", 0, 0, 0], ["Y", "4i", 0, 0, 0.336], ["Si", "2d", 0.5, 0, 0.5], ["S", "4j", 0.5, 0, 0.1675]], "relaxed_in": "r²SCAN", "before_relaxation": {"source": "a calculated one from the Materials Project", "space_group": "Immm", "cell": {"a": 4.006, "b": 5.634, "c": 12.011}, "sites": [["Y", "2a", 0, 0, 0], ["Y", "4i", 0, 0, 0.3358], ["Si", "2d", 0.5, 0, 0.5], ["S", "4j", 0.5, 0, 0.1674]]}}, "notes_on_the_results": {"notes": ["Through its 4 S, Y1 shares edges with 4 Y, and corners with 12 Y (Y–S–Y 89 to 180°). Through its 4 S, Y2 shares edges with 5 Y, and corners with 10 Y (Y–S–Y 89 to 180°). That count leaves out Si.", "Learned potentials relaxed some other structures of this formula and put them higher, and DFT didn't calculate them. The nearest is in space group P-3m1, and is estimated to lie about 65 meV per atom higher.", "No lower state came from starting with parallel spins."]}, "run_times": {"relaxation_and_ground_state": ["The learned potential PET-MAD, first guess at the structure, which DFT may not use (6 atoms): 11 s on 4 vCPUs (AMD EPYC).", "r²SCAN single point, 5 runs (6 atoms): from 7 s (243 k-points, light settings) to 13 s (648 k-points) on 4 vCPUs (AMD EPYC), summing to 48 s.", "r²SCAN relaxation (6 atoms, 243 k-points, 5 steps): 16 s on 4 vCPUs (AMD EPYC).", "r²SCAN single point with band energies (6 atoms, 320 k-points, bands at 249 k-points): 8 s on 16 vCPUs (AMD EPYC).", "Together these used 7.1 vCPU-minutes."]}}